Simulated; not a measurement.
{"material": "amorphous Al₆₆Si₃₄ oxide", "nominal_atomic_percent": {"Al": 24.72, "O": 62.55, "Si": 12.73}, "how_its_cells_were_made": "The learned potential PET-MAD-S 1.6 cooled 6 melts of about 98 atoms (starting temperature 3600 to 4100 K) at 80 to 91 K/ps, with its pressure corrected to DFT's, to 45% of their starting temperature, and then to 300 K in a few ps. VASP, in r²SCAN+rVV10 without spin, then relaxed each glass's atoms and volume at 0 K. Springs kept the hot anions from pairing. So fast a quench leaves more disorder than a real glass has, and the composition may really crystallise or unmix.", "cell": "Number 4 of 6. One cell's values scatter about the glass's.", "atoms_in_the_cell": {"Al": 24, "O": 62, "Si": 13}, "structure": {"method": "A learned potential's quench, last relaxed in r²SCAN+rVV10 by our DFT code.", "cubic_cell_side_angstrom": 10.55, "positions_angstrom": {"Al": [[7.62, 6.11, 0.2], [1.22, 2.79, 5.72], [8.96, 9.1, 0.21], [4.13, 10.14, 9.27], [5.81, 7.57, 2.57], [0.77, 9.71, 1.27], [9.72, 0.97, 4.56], [1.57, 3.67, 8.41], [6.18, 3.98, 6.79], [1.1, 9.11, 8.82], [3.47, 8.5, 6.46], [7.03, 0.25, 2.4], [5.95, 9.22, 6.94], [1.8, 1.28, 2.79], [4.05, 3.45, 4.56], [3.05, 6.56, 8.44], [10.1, 10.01, 6.74], [9.49, 7.24, 8.63], [1.78, 1.21, 8.56], [5.16, 6.36, 5.55], [6.09, 5.03, 2.83], [7.68, 1.66, 7.16], [4.78, 2.51, 1.66], [10.32, 6.63, 4.33]], "O": [[4.38, 9.66, 7.6], [10.47, 9.71, 10.18], [6.54, 5.81, 6.74], [6.44, 1.58, 1.26], [7.5, 4.16, 3.13], [6.72, 5.76, 9.35], [8.5, 7.56, 10.12], [4.84, 3.79, 2.96], [9.67, 8.84, 1.86], [0.66, 1.02, 1.34], [8.91, 5.12, 0.75], [7.51, 1.18, 8.88], [1.54, 10.07, 2.93], [0.97, 7.72, 3.74], [8.63, 10.54, 3.42], [9.95, 5.1, 3.26], [2.35, 4.08, 5.04], [6.44, 0.24, 6.34], [8.01, 3.47, 7.45], [4.18, 7.72, 2.07], [6.9, 8.15, 7.95], [9.26, 5.73, 7.92], [9.82, 8.61, 7.66], [2.59, 9.36, 5.26], [6.69, 2.51, 5.78], [0.67, 6.03, 5.68], [3.32, 1.8, 2.28], [0.27, 3.43, 1.4], [8.78, 4.94, 5.42], [6.05, 0.74, 3.72], [0.87, 10.51, 7.67], [5.76, 6.4, 3.88], [4.9, 1.1, 9.6], [2.39, 5.13, 7.52], [0.0, 9.86, 5.0], [0.54, 7.31, 9.48], [7.04, 8.88, 2.65], [9.22, 2.59, 4.2], [1.99, 8.58, 0.83], [1.1, 4.81, 9.66], [4.94, 4.53, 5.57], [0.48, 2.22, 9.43], [3.3, 6.63, 5.64], [4.25, 1.84, 5.18], [4.5, 8.78, 10.29], [2.41, 10.37, 9.47], [8.88, 7.67, 4.17], [7.72, 10.28, 0.59], [2.92, 6.58, 10.29], [5.28, 3.31, 8.11], [4.88, 3.44, 0.21], [0.08, 3.69, 6.84], [1.97, 2.28, 7.16], [0.77, 6.05, 1.37], [8.87, 2.03, 0.41], [9.08, 0.86, 6.3], [0.96, 1.71, 4.34], [5.19, 8.17, 5.76], [6.51, 6.26, 1.55], [2.31, 8.04, 7.83], [2.89, 2.69, 9.27], [4.66, 6.75, 8.05]], "Si": [[2.16, 5.53, 5.91], [10.48, 2.18, 0.39], [8.77, 4.08, 4.04], [10.21, 4.9, 1.61], [4.53, 2.68, 9.38], [1.37, 9.16, 4.28], [1.27, 6.19, 10.4], [8.66, 8.88, 3.16], [6.27, 6.66, 8.13], [5.76, 1.27, 5.19], [7.51, 1.25, 10.48], [9.19, 4.48, 6.96], [3.47, 8.01, 0.68]]}}, "density": {"method": "The volume that VASP's r²SCAN+rVV10 gave after the learned potential's quench.", "known_error": "It was 4% from the measured density (root mean square) in 45 oxide glasses and dense films.", "g_per_cm3": 2.83}, "thermal_conductivity": {"method": "Calculated by the harmonic theory of Allen and Feldman, in r²SCAN+rVV10 without spin, by our plane-wave PAW DFT code. That relaxed the cell's atoms again at its volume, to 0.003 eV/Å, and found its force constants by perturbation theory, at 500 eV and Γ. They were interpolated to 4×4×4 wavevectors, with the long-ranged forces of the Born charges. A mode's diffusivity sums its couplings to the others by the heat flux, and we gave that sum's delta function a Gaussian's standard deviation of 1.5 meV, which is four spacings of the lower half of the modes. The modes have Bose–Einstein statistics, and the structure is frozen at every temperature. Anharmonicity, the long free paths of sound waves, any electrons' heat and a film's interfaces are left out.", "known_error": "It usually reads low, and it failed its check on films. For about 55 bulk oxide glasses at room temperature, it gave a median 0.8 of the measured value, and 0.65 to 1.1 for eight in ten. About a quarter of those were measured as diffusivities, which we multiplied by our own heat capacities. For 19 oxide and nitride films the median was 0.8 too, but that range was 0.5 to 1.6, and it predicted the changes between one laboratory's films no better than assuming none. In–Zn and In–Ga–Zn oxides read 0.45 to 0.75, and no oxide of Hf or Zr could be checked. Other temperatures are nearly unchecked, and the cold values can be much lower still, as Si₃N₄'s was at 100 K.", "at_300_k_w_per_m_k": 1.2, "along_x_y_and_z_at_300_k_w_per_m_k": [1.1, 1.31, 1.18], "by_temperature_w_per_m_k": {"100 K": 0.505, "150 K": 0.762, "200 K": 0.953, "250 K": 1.09, "300 K": 1.2, "400 K": 1.33, "500 K": 1.41, "600 K": 1.46}}, "dielectric_response": {"method": "Perturbation theory in r²SCAN+rVV10 by our DFT code, on a shifted 2×2×2 mesh, with the ions' part from the harmonic modes at Γ. One soft mode can dominate that part in a cell.", "known_error": "These weren't themselves checked against measurements. In 356 oxide cells both constants were a median 2% above those of a method in VASP, whose static constant erred by about 25% against measured oxides. That one was 1.6 to 1.8 times too high for five of nine films with much La or Zr, and only 0.4 to 0.6 of the four highest measured constants, those of Nb₂O₅, SrTa₂O₆, LaLuO₃ and a bismuth borate.", "electronic_dielectric_constant": 2.59, "static_dielectric_constant": 6.53, "mean_born_charges_e": {"Al": 2.77, "O": -1.74, "Si": 3.16}}, "run_times": ["r²SCAN+rVV10 relaxation, perturbation theory with a field and Allen–Feldman sums in our DFT code (99 atoms): 379 s on 16 vCPUs (AMD EPYC)."]}